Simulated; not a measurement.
{"formula": "Ba4Sn3O10", "space_group": "I4/mmm", "property": "refractive index and optical absorption", "method": {"name": "r²SCAN by independent particles, moved to HSE06's gap, without excitons, local fields, phonons or spin–orbit coupling", "program": "dft", "known_error": "In our tests on 54 crystals with direct gaps over 1.2 eV, it missed the refractive index measured below the gap by 3% on average, while Abbe numbers were about a quarter too high, and absorption near the edge was often only half the measured."}, "notes": ["The onsets share the error of HSE06's gap. In our tests on 31 oxides and halides of Zn, Cd, Ga, In, Ge, Sn or Sb, HSE06's gap was nearly always narrower than the measured one, by 0.55 eV on average.", "The remaining notes are on the crystal's structure and ground state.", "The gap of an oxide of Zn, Cd, In or tetravalent Sn in r²SCAN is often half the real one."], "caution": "Some of these results are doubtful; see the notes after them.", "structure": {"cell": {"a": 4.143, "c": 29.83}, "sites": [["Ba", "4e", 0, 0, 0.2969], ["Ba", "4e", 0, 0, 0.4313], ["Sn", "2a", 0, 0, 0], ["Sn", "4e", 0, 0, 0.1388], ["O", "4c", 0, 0.5, 0], ["O", "4e", 0, 0, 0.0692], ["O", "4e", 0, 0, 0.2078], ["O", "8g", 0, 0.5, 0.1379]], "relaxed_in": "r²SCAN", "starting_structure": "a calculated one from the Alexandria database"}, "values": {"refractive_index_at_long_wavelengths": 1.98, "electronic_permittivity": 3.91, "refractive_index_at_589_nm": 2.02, "refractive_index_at_589_nm_by_polarisation": {"across c": 2.02, "along c": 2.03}, "birefringence_at_long_wavelengths": 0.017, "birefringence_at_589_nm": 0.019, "abbe_number": 28, "onset_of_direct_absorption_at_1_per_μm_eV": 3.49, "onset_above_band_gap_eV": 0.37, "onset_of_direct_absorption_at_10_per_μm_eV": 5.39, "direct_absorption_at_589_nm_per_μm": 0, "efficiency_of_an_ideal_solar_cell_0.5_μm_thick_by_direct_absorption_percent": 1.2}, "ground_state": {"method": "r²SCAN", "program": "dft", "energy_above_hull_meV_per_atom": 0, "magnetic_order": "none"}, "notes_on_the_results": {"notes": ["Every transition is moved up by 0.91 eV, which makes the least direct gap 3.42 eV, as in HSE06. The band gap in HSE06 is 3.13 eV, and without phonons nothing is absorbed between the two.", "The transition across r²SCAN's least direct gap, at Γ, is forbidden or nearly so: its Kane energy 2|p|²/m is under 0.01 eV. The first transition at that point whose mean Kane energy is 1 eV or more lies 0.08 eV higher.", "The polarisations' onsets lie close together: their spread, from where one reaches 1 per μm to where all do, is 0.03 eV.", "Up to 10 eV, the mean ε₂, smoothed, has peaks of 0.77 at 3.9 eV and 5.1 at 9.1 eV.", "Sunlight (AM1.5G) offers 1.3 mA/cm² above the band gap of 3.13 eV, of which a film 500 nm thick on a mirror, with no reflection at its front, absorbs 0.5. With only the radiative loss of a perfect absorber with that gap, a film's efficiency would be 1.2%.", "Spin–orbit coupling, which is left out, narrows the least direct gap by 0.06 eV, and may move the onsets by as much."]}, "run_times": {"this_property": ["HSE06 single point with band energies (17 atoms, 49 k-points, bands at 2 k-points): 70 s on 16 vCPUs (AMD EPYC).", "r²SCAN single point with independent-particle optics, 2 runs (17 atoms, 81 k-points): 11 s (1 k-point for the optics, 48 empty bands) and 7.3 min (74 empty bands) on 4 vCPUs (AMD EPYC).", "Together these used 48 vCPU-minutes."]}}